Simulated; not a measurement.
{"formula": "MgCdS2", "space_group": "Cm", "property": "dielectric response", "method": {"name": "r²SCAN perturbation theory, at 0 K", "program": "dft", "known_error": "In our tests against measurements, in r²SCAN, electronic permittivities of main-group and closed-shell compounds were typically 4% too high (65 crystals), and static ones under 20 were 4% off (85, mostly measured at room temperature)."}, "notes": ["The indices and the reflectance, at normal incidence, hold well below the gap and above the vibrations, and the polarisability is by Clausius and Mossotti's relation. A single permittivity is a mean over directions, and the single index and the reflectance follow from the mean electronic permittivity. The principal indices are listed lowest first, and the birefringence is their spread.", "Tensors have x along a and y in the plane of a and b, and a Born tensor is that of the atom at its site's listed position, with a row for each direction of the field. An element's sites are numbered in the structure's order.", "The listed frequencies are harmonic, at Γ and transverse, with each degenerate set given once. Stability away from Γ wasn't calculated.", "The static permittivity is for a cell that keeps its shape, so it leaves out any part from a piezoelectric strain.", "The remaining notes are on the crystal's structure and ground state.", "The gap in r²SCAN is typically 20 to 30% too narrow, by our tests."], "values": {"static_permittivity": 7.5, "electronic_permittivity": 4.51, "ionic_permittivity": 2.99, "refractive_index": 2.12, "principal_refractive_indices": [2.12, 2.123, 2.129], "birefringence": 0.009, "reflectance_below_the_gap": 0.129, "electronic_polarisability_Å3_per_formula_unit": 12.3, "static_permittivity_tensor": [[7.52, 0, 0], [0, 7.55, 0], [0, 0, 7.43]], "electronic_permittivity_tensor": [[4.5, 0, -0.01], [0, 4.53, 0], [-0.01, 0, 4.5]], "born_charges_e": [{"site": "Mg1", "mean": 1.93, "tensor": [[1.89, 0, 0.18], [0, 1.9, 0], [-0.12, 0, 2.0]]}, {"site": "Mg2", "mean": 1.94, "tensor": [[1.93, 0, -0.14], [0, 1.86, 0], [0.13, 0, 2.03]]}, {"site": "Cd1", "mean": 2.1, "tensor": [[2.12, 0, -0.17], [0, 2.14, 0], [0.11, 0, 2.03]]}, {"site": "Cd2", "mean": 2.09, "tensor": [[2.11, 0, 0.13], [0, 2.15, 0], [-0.12, 0, 2.01]]}, {"site": "S1", "mean": -2.04, "tensor": [[-1.96, 0, 0.01], [0, -2.13, 0], [-0.05, 0, -2.04]]}, {"site": "S2", "mean": -2.04, "tensor": [[-2.01, 0, -0.01], [0, -2.1, 0], [-0.01, 0, -1.99]]}, {"site": "S3", "mean": -1.99, "tensor": [[-2.07, 0, -0.01], [0, -1.89, 0], [0.03, 0, -2.0]]}, {"site": "S4", "mean": -1.99, "tensor": [[-2.01, 0, 0], [0, -1.93, 0], [0.03, 0, -2.04]]}], "infrared_active_frequencies_cm-1": [47, 53, 80, 89, 98, 108, 174, 196, 231, 246, 253, 253, 273, 273, 294, 331, 332, 335, 340, 342, 347], "permittivity_that_each_adds": [0.0, 0.01, 0.09, 0.01, 0.0, 0.13, 0.18, 0.04, 0.09, 0.53, 0.38, 0.01, 0.09, 0.27, 0.01, 0.33, 0.15, 0.13, 0.22, 0.08, 0.25], "other_optical_frequencies_cm-1": [], "highest_polar_longitudinal_frequency_cm-1": 394}, "structure": {"cell": {"a": 13.527, "b": 4.083, "c": 7.053, "beta": 100.11}, "sites": [["Mg", "2a", 0, 0, 0], ["Mg", "2a", 0.2528, 0, 0.754], ["Cd", "2a", 0.5027, 0, 0.5044], ["Cd", "2a", 0.7496, 0, 0.2451], ["S", "2a", 0.0692, 0, 0.7013], ["S", "2a", 0.3116, 0, 0.4454], ["S", "2a", 0.5583, 0, 0.178], ["S", "2a", 0.816, 0, 0.9287]], "relaxed_in": "r²SCAN", "starting_structure": "a calculated one from the Alexandria database"}, "ground_state": {"method": "r²SCAN", "program": "dft", "energy_above_hull_meV_per_atom": 17, "magnetic_order": "none"}, "notes_on_the_results": {"notes": ["Of the 2.99 that the ions add to the mean permittivity, 0.53 comes from the vibration at 246 cm⁻¹ (kinetic energy 83% S and 16% Cd), 0.38 from that at 253 cm⁻¹ (84% S and 13% Cd) and 0.33 from that at 331 cm⁻¹ (62% Mg and 38% S). The lowest vibration that adds 0.1 or more is at 108 cm⁻¹ (38% S, 33% Mg and 29% Cd), and adds 0.13. The polar vibrations' mean frequency, weighted by what each adds and taken over inverse squares, is 238 cm⁻¹. That leaves out those under 89 cm⁻¹, which together add only 0.10.", "The lowest optical vibration's kinetic energy is 83% Cd and 16% S, and the highest one's 52% Mg and 48% S."]}, "run_times": {"this_property": ["r²SCAN DFPT Γ-point phonons, permittivity and Born charges with their ground state (8 atoms, 80 k-points, further k-points of its own for the field's response): 37 s on 16 vCPUs (AMD EPYC)."]}}